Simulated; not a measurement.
{"formula": "LaAuO2", "space_group": "R-3m", "property": "relaxed structure and formation energy", "method": {"name": "r²SCAN", "program": "dft", "known_error": "On oxides and halides in our tests, it missed measured formation enthalpies by 0.07 eV per atom and volumes by 1% on average. Its competing phases and elements may have used any of our builds. Put on one zero, their energies agreed within 0.13 meV per atom in nine of ten, but about one magnetic run in fifty ended in another state."}, "notes": ["A learned potential took the relaxation's first steps, and DFT finished it. No distortion of lower symmetry was looked for, except any that an order of spins or orbitals brings, so the crystal may be unstable against one.", "The values with spin–orbit coupling rest on a further run, with no atom moved. All the others leave it out.", "The hull is built from a list of measured and predicted phases of these elements, in the same method. Most of those were relaxed by a learned potential and then loosely by DFT, which in a few left the potential's cell as it was.", "In our tests the cohesive energies of 22 transition metals missed by 0.4 eV per atom on average, and a compound carries its elements' errors in proportion.", "The formation energy is relative to double hcp La, fcc Au and O₂ molecules.", "The relaxed crystal is itself among the listed phases, one from the Materials Project.", "In our tests on compounds of Rh, Ir, Pd, Pt or Au with oxygen or a halogen, the gap in r²SCAN was typically 30 to 50% narrower than HSE06's, which may itself be too wide.", "With spin–orbit coupling a gap in r²SCAN is usually too narrow, so it needn't be nearer the real one than the gap without."], "values": {"formation_energy_eV_per_atom": -2.368, "energy_above_hull_meV_per_atom": 62, "cohesive_energy_eV_per_atom": 5.63, "band_gap_eV": 2.86, "gap_is_direct": false, "least_direct_gap_eV": 2.93, "density_g_per_cm3": 7.88, "volume_Å3_per_atom": 19.39, "magnetic_order": "none", "formation_energy_with_spin_orbit_eV_per_atom": -2.362, "band_gap_with_spin_orbit_eV": 2.58, "least_direct_gap_with_spin_orbit_eV": 2.71, "dimensions_of_bonding": 3, "is_polar": false, "nearest_neighbours_Å": {"Au–O": 2.0, "La–O": 2.44}, "neighbours": {"La": "6 O at 2.44 Å", "Au": "2 O at 2.00 Å (180° apart)", "O": "1 Au at 2.00 Å and 3 La at 2.44 Å"}, "shortest_distances_of_other_pairs_Å": {"La–Au": 3.72, "La–La": 3.88, "Au–Au": 3.88}, "lowest_mixture_of_other_formulas": [{"formula": "La3AuO6", "space_group": "P2/m", "share_of_atoms": 0.833, "formation_energy_eV_per_atom": -2.917, "structure_is_by_analogy": true}, {"formula": "Au", "share_of_atoms": 0.167}], "energy_above_that_mixture_meV_per_atom": 62}, "structure": {"cell": {"a": 3.882, "c": 17.834}, "sites": [["La", "3a", 0, 0, 0], ["Au", "3b", 0, 0, 0.5], ["O", "6c", 0, 0, 0.3878]], "relaxed_in": "r²SCAN", "before_relaxation": {"source": "a calculated one from the Alexandria database", "space_group": "R-3m", "cell": {"a": 3.85, "c": 17.976}, "sites": [["La", "3a", 0, 0, 0], ["Au", "3b", 0, 0, 0.5], ["O", "6c", 0, 0, 0.3876]]}}, "notes_on_the_results": {"notes": ["Through its 6 O, La shares edges with 6 La. That count leaves out Au.", "Another structure of this formula, one from the Materials Project in space group P6_3/mmc, is level with the crystal, and has nearly the same volume.", "No moments survive from a start with parallel spins.", "The band gap is indirect, from the zone-boundary point k = (0, 0, 1.5) to the zone-boundary point k = (0.5, 0, 0.5). The least direct gap lies at the zone-boundary point k = (0.5, 0, 0.5). Here k is in the reciprocal axes of the conventional cell."]}, "run_times": {"relaxation_and_ground_state": ["The learned potential PET-MAD, first guess at the structure, which DFT may not use (4 atoms): 16 s on 4 vCPUs (AMD EPYC).", "r²SCAN single point, 3 runs (4 atoms): from 4 s (108 k-points) to 7 s (108 k-points, spin-polarised) on 4 vCPUs (AMD EPYC), summing to 17 s.", "r²SCAN relaxation (4 atoms, 108 k-points, 6 steps): 8 s on 4 vCPUs (AMD EPYC).", "r²SCAN single point with band energies, 2 runs (4 atoms, 108 k-points): 4 s (bands at 8 k-points) and 6 s (bands at 100 k-points) on 4 vCPUs (AMD EPYC).", "r²SCAN+SOC single point with band energies, 2 runs (4 atoms, 108 k-points): 5 s (bands at 9 k-points) and 10 s (with a search for the band edges over many further k-points) on 4 vCPUs (AMD EPYC).", "Together these used 4.4 vCPU-minutes."]}}